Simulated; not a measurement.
{"title": "The residual resistivity of WSi2 (C11b) with P on sites of Si, 12.2 for each 100 of all its sites, which is 18% of its Si sites", "composition, at.%": {"W": 33.3, "Si": 54.5, "P": 12.2}, "the perfect crystal": "WSi2 (C11b), I4/mmm (139)", "series": ["The residual resistivity of WSi2 (C11b) with P on sites of Si", "The residual resistivity of WSi2 (C11b) with defects, about 12 for each 100 of all the crystal's sites", "The residual resistivity of silicides with P on sites of Si, about 12 for each 100 of all the crystal's sites"], "method": "The Kubo–Greenwood formula, summed by our own script on the levels and velocities of plane-wave PAW DFT in VASP 6.6.1, in r²SCAN, PBEsol and LDA, all on structures that PBEsol relaxed at 400 eV on 2×2×2 k-points. Each method has one self-consistent run on each cell, on 8 other inequivalent k-points, at 400 eV, with a Gaussian smearing of 0.1 eV and the PBE PAW datasets Si, P and W. The runs have no spin, and no moments were tried. A periodic cell conducts perfectly by itself, so each one's conductivity, as a mean over directions, was summed with an added scattering rate η of 0.1 to 0.5 eV (a Lorentzian's half width), and fitted to 1/(ρ + aη) + cη. The result is the cells' mean ρ, and the extrapolation is our own. The atoms are at rest, so it leaves out phonons, as well as grain boundaries, surfaces, spin–orbit coupling and localisation beyond the cell.", "structures found by": "Three supercells of different shapes each had 63 W and 126 Si sites. In each, 23 random Si atoms were replaced by P. Each cell was shaken and relaxed on the learned potential PET-MAD, and PBEsol then relaxed its atoms and its cell. The disorder is frozen in, and wasn't annealed. We didn't calculate whether the crystal would hold so much, or would hold it in this form, so a real film may instead have other defects, clusters or a second phase.", "our tests": "We compared about 680 of our results with about 3 defects for each 100 sites, in PBEsol, with the dilute limit by another method and program, which they needn't match exactly. In hosts with ample carriers, about 530 defects with no spin gave a median of 0.99 times that limit, with four fifths between 0.78 and 1.22 times, and all between 0.3 and 2.5. Another 70 weak scatterers, whose limit is under 5 µΩ·cm, gave 0.8 to 2.3 times, and 34 that were run with spin 0.2 to 1.9. In semimetals and other hosts with few carriers, 46 gave 0.1 to 3.3 times. That leaves out the cases that we call unresolved and ten whose guests lay in another place, and no larger amount was compared. The functionals share these errors, so their spread is no bound on them.", "lab check": "This method narrowly passed its lab check on crystals. r²SCAN (or PBEsol, for three with moments) was off by a factor of 1.32 on average, where our limit for passing is 1.35, against the measured residual resistivities of 21 crystals with 2 to 26% of vacancies or solutes. It gave 0.6 to 1.3 times the measured value, but 3.5 times for one nitride whose perfect crystal is unstable. It put in the right order all ten pairs that differ only in amount, and whose measured values differ by over 20%. None had interstitials or exchanged atoms, and none was of NiAl, TiN, Ru, Mo, Rh or Ir.", "doubts": ["Some of these results are doubtful; see the notes after them."], "results": {"r²SCAN": {"the residual resistivity, in µΩ·cm": 30.8, "the same from each cell alone, µΩ·cm": [21.8, 38.7, 31.8], "the same from η of 0.2 to 0.6 eV, µΩ·cm": 40.1, "the same for the perfect crystal, which should give zero, µΩ·cm": 1.3, "states at the Fermi level, per eV and atom": 0.21, "the perfect crystal's states there": 0.069}, "PBEsol": {"the residual resistivity, in µΩ·cm": 26.6, "the same from each cell alone, µΩ·cm": [19.5, 30.6, 29.7], "the same from η of 0.2 to 0.6 eV, µΩ·cm": 33.9, "the same for the perfect crystal, which should give zero, µΩ·cm": 1.2, "states at the Fermi level, per eV and atom": 0.23, "the perfect crystal's states there": 0.073}, "LDA": {"the residual resistivity, in µΩ·cm": 26.4, "the same from each cell alone, µΩ·cm": [19.2, 30.1, 29.9], "the same from η of 0.2 to 0.6 eV, µΩ·cm": 33.4, "the same for the perfect crystal, which should give zero, µΩ·cm": 1.2, "states at the Fermi level, per eV and atom": 0.23, "the perfect crystal's states there": 0.074}}, "the methods' range, as % of their mean": 16, "the resistivity over the number of defects for each 100 of all the sites, µΩ·cm": {"r²SCAN": 2.5, "PBEsol": 2.2, "LDA": 2.2}, "each element's rough share of the states at the Fermi level within the atoms' spheres, in r²SCAN, %": {"W": 68, "Si": 23, "P": 9}, "the relaxed cells, in PBEsol": {"density, g/cm³": 10.0, "the perfect crystal's density, g/cm³": 9.95, "swelling over the perfect crystal with as many sites, % by volume (unsure by 0.5 points or more)": -0.2, "the largest principal strain of any cell against the perfect crystal, at equal volumes, % (unsure by up to 2 points)": 0.4, "rms move of the atoms from their sites, Å": 0.03, "shortest and typical distance from an atom of the first element to the nearest of the second, Å": {"P–P": [2.63, 2.69], "P–W": [2.52, 2.56], "P–Si": [2.57, 2.61], "W–W": [3.11, 3.16], "W–Si": [2.56, 2.59], "Si–Si": [2.55, 2.59]}}, "the first cell": {"vectors, Å": [[-11.172, 4.792, 3.917], [6.388, 9.583, 7.845], [1.591, 7.98, -11.756]], "atoms, Å": [["Si", 1.6, 7.99, -6.5], ["Si", -3.2, 3.19, 2.57], ["Si", -0.01, 6.39, -5.21], ["Si", 0.01, 6.41, -2.62], ["Si", 1.59, 11.15, -9.14], ["Si", 1.6, 11.17, -6.53], ["Si", 1.61, 4.8, -1.34], ["Si", -6.38, 12.76, -5.22], ["Si", -6.38, 12.78, -2.61], ["Si", -6.38, 6.4, 2.61], ["Si", -6.37, 6.37, 5.21], ["Si", -4.81, 7.97, -1.3], ["Si", -4.79, 7.99, 1.3], ["Si", -3.21, 9.57, -5.26], ["Si", -3.2, 12.78, -5.21], ["Si", -3.2, 12.77, -2.61], ["Si", -3.21, 6.4, 2.62], ["Si", -3.19, 6.39, 5.22], ["Si", -1.59, 7.98, -1.3], ["Si", -1.61, 7.99, 1.31], ["Si", 0.01, 9.57, -5.21], ["Si", 0.0, 9.59, -2.62], ["Si", 0.01, 12.78, -5.22], ["Si", -0.02, 12.75, -2.61], ["Si", -0.01, 6.4, 2.64], ["Si", 1.59, 14.35, -6.53], ["Si", 1.6, 7.98, -1.33], ["Si", 3.19, 9.58, -5.22], ["Si", 3.19, 9.57, -2.6], ["Si", 3.19, 12.77, -5.26], ["Si", 3.22, 6.39, 2.63], ["Si", 3.2, 6.39, 5.22], ["Si", -7.98, 11.18, -1.3], ["Si", -7.97, 11.18, 1.3], ["Si", -6.39, 15.96, -2.57], ["Si", -6.39, 9.58, 2.62], ["Si", -6.36, 9.59, 5.22], ["Si", -4.8, 11.19, -1.29], ["Si", -4.79, 11.17, 1.3], ["Si", -3.18, 15.96, -5.22], ["Si", -3.19, 15.96, -2.61], ["Si", -3.19, 9.58, 2.62], ["Si", -3.2, 9.58, 5.23], ["Si", -1.58, 11.19, -1.29], ["Si", -1.62, 11.15, 1.3], ["Si", -0.01, 15.94, -5.21], ["Si", -0.02, 15.98, -2.62], ["Si", -0.02, 9.58, 2.58], ["Si", 1.58, 11.16, -1.29], ["Si", 1.59, 11.19, 1.31], ["Si", 1.61, 7.96, 6.49], ["Si", 3.21, 9.58, 5.28], ["Si", 4.79, 11.14, -1.31], ["Si", 6.38, 15.95, -5.21], ["Si", 6.38, 15.96, -2.62], ["Si", -6.39, 12.77, 2.62], ["Si", -6.37, 12.74, 5.22], ["Si", -4.79, 14.37, -1.3], ["Si", -4.79, 14.36, 1.32], ["Si", -4.78, 17.57, -1.34], ["Si", -4.78, 11.17, 6.55], ["Si", -4.78, 11.18, 9.15], ["Si", -3.2, 12.76, 2.63], ["Si", -3.18, 12.75, 5.21], ["Si", -1.61, 14.37, -1.34], ["Si", -1.6, 17.56, -1.29], ["Si", -1.57, 17.56, 1.31], ["Si", -1.61, 11.18, 6.55], ["Si", -1.61, 11.17, 9.14], ["Si", 0.01, 12.77, 5.27], ["Si", 1.62, 14.4, 1.34], ["Si", 1.57, 17.57, -1.31], ["Si", 1.6, 17.56, 1.3], ["Si", 1.61, 11.19, 6.55], ["Si", 1.59, 11.19, 9.13], ["Si", 3.19, 12.79, 2.61], ["Si", 3.18, 12.75, 5.22], ["Si", 4.8, 14.38, -1.29], ["Si", 4.78, 14.39, 1.31], ["Si", -1.6, 7.97, -6.5], ["Si", 4.78, 11.17, 6.53], ["Si", -1.6, 1.62, 1.28], ["Si", 6.39, 12.79, 2.58], ["Si", -4.79, 14.37, 9.2], ["Si", -3.19, 15.96, 2.64], ["Si", -3.18, 16.0, 5.22], ["Si", -1.61, 20.75, -1.3], ["Si", -7.96, 11.17, -6.55], ["Si", -8.0, 4.8, 1.33], ["Si", 0.01, 15.99, 2.63], ["Si", 0.01, 15.99, 5.22], ["Si", -4.79, 11.17, -6.5], ["Si", -4.79, 4.79, -1.31], ["Si", -4.79, 4.81, 1.3], ["Si", -3.19, 6.39, -5.22], ["Si", -3.21, 6.39, -2.62], ["Si", -9.58, 9.6, -2.58], ["Si", -9.56, 6.39, 2.63], ["Si", -9.58, 6.39, 5.21], ["Si", -7.98, 7.99, -1.3], ["Si", -7.98, 7.98, 1.31], ["Si", -6.37, 9.58, -5.23], ["Si", -6.39, 9.59, -2.61], ["P", 1.59, 7.99, -9.13], ["P", -1.59, 11.17, -6.54], ["P", -1.62, 4.81, -1.33], ["P", -1.6, 4.79, 1.34], ["P", 1.58, 4.8, 1.29], ["P", -3.19, 9.58, -2.63], ["P", 1.57, 7.96, 1.28], ["P", 3.2, 12.75, -2.63], ["P", -6.36, 15.94, -5.19], ["P", 0.01, 9.58, 5.21], ["P", 3.19, 15.97, -2.65], ["P", 3.2, 9.59, 2.66], ["P", 4.79, 11.23, 1.26], ["P", -4.8, 17.54, 1.28], ["P", -1.61, 14.39, 1.29], ["P", 0.02, 12.75, 2.65], ["P", 1.55, 14.37, -1.26], ["P", 4.8, 17.59, -1.27], ["P", 0.02, 3.17, -2.64], ["P", -4.77, 14.35, 6.56], ["P", -1.59, 14.38, 6.54], ["P", -4.8, 11.18, -9.13], ["P", -3.17, 19.18, 2.64], ["W", 1.58, 7.98, -11.73], ["W", -3.16, 3.23, -0.01], ["W", -1.59, 4.76, -3.89], ["W", 0.0, 6.41, -7.87], ["W", -0.01, 3.24, 0.0], ["W", 1.57, 4.77, -3.91], ["W", -6.37, 12.76, -7.84], ["W", -6.41, 6.36, -0.02], ["W", -4.78, 8.0, -3.91], ["W", -3.19, 9.57, -7.86], ["W", -3.19, 12.73, -7.84], ["W", -3.16, 6.36, -0.01], ["W", -1.62, 8.0, -3.91], ["W", -0.02, 9.57, -7.85], ["W", -0.01, 12.75, -7.85], ["W", 0.01, 6.37, 0.02], ["W", 1.6, 7.99, -3.91], ["W", -7.99, 14.37, -3.94], ["W", 1.61, 4.77, 3.88], ["W", 3.16, 6.39, 0.03], ["W", -8.02, 11.18, -3.95], ["W", -8.0, 8.01, 3.95], ["W", -6.38, 9.58, 0.0], ["W", -4.77, 11.16, -3.9], ["W", -4.79, 7.99, 3.92], ["W", -3.19, 9.58, -0.02], ["W", -1.62, 11.15, -3.92], ["W", -1.57, 8.0, 3.93], ["W", 0.02, 9.56, 0.02], ["W", 1.61, 11.2, -3.9], ["W", 1.61, 8.01, 3.89], ["W", 3.2, 9.58, 0.05], ["W", 4.79, 11.21, -3.88], ["W", 4.8, 8.03, 3.91], ["W", -6.38, 12.78, 0.01], ["W", -4.81, 14.38, -3.93], ["W", -4.81, 17.55, -3.93], ["W", -4.79, 11.18, 3.92], ["W", -3.17, 12.79, 0.02], ["W", -1.59, 14.36, -3.92], ["W", -1.6, 17.56, -3.91], ["W", -1.56, 11.18, 3.92], ["W", 0.01, 12.81, 0.02], ["W", 1.63, 14.37, -3.87], ["W", 1.61, 17.54, -3.92], ["W", 1.59, 11.16, 3.91], ["W", 3.19, 12.79, -0.02], ["W", 4.78, 14.35, -3.89], ["W", 4.77, 17.54, -3.88], ["W", 4.8, 11.15, 3.89], ["W", 6.38, 12.79, -0.02], ["W", -4.79, 14.39, 3.96], ["W", -3.19, 15.97, 0.03], ["W", -3.2, 12.81, 7.82], ["W", -1.58, 14.35, 3.91], ["W", 0.01, 15.94, 0.01], ["W", -0.02, 12.79, 7.85], ["W", 1.57, 14.35, 3.92], ["W", 3.19, 15.97, -0.04], ["W", -3.21, 19.14, 0.04], ["W", -3.22, 15.96, 7.84], ["W", -1.62, 17.58, 3.91], ["W", 0.01, 19.17, -0.01]]}, "notes_on_the_results": {"doubts": ["In r²SCAN the cells differ so much that the value is over 15% unsure.", "In r²SCAN, PBEsol and LDA a higher range of η moves the value by over 20%.", "The perfect crystal has few or slow carriers, which so few k-points sample poorly, so with few or weak defects the value may be off severalfold."]}, "run_times": ["relaxations with the learned potential PET-MAD, and not DFT, 4 runs (189 atoms): 24 to 39 s each on 4 vCPUs (AMD EPYC).", "PBEsol relaxation, in VASP, 4 runs (189 atoms): 219 to 3,603 s each on 32 vCPUs (AMD EPYC, Intel Xeon).", "r²SCAN single point with optical matrix elements, in VASP, 6 runs (189 atoms): 702 to 1,578 s each on 32 vCPUs (AMD EPYC, Intel Xeon).", "PBEsol single point with optical matrix elements, in VASP, 6 runs (189 atoms): 388 to 1,082 s each on 32 vCPUs (AMD EPYC, Intel Xeon).", "LDA single point with optical matrix elements, in VASP, 6 runs (189 atoms): 657 to 1,275 s each on 32 vCPUs (AMD EPYC)."]}